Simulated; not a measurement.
{"formula": "Rh4PtGa", "space_group": "Cmmm", "property": "relaxed structure and formation energy", "method": {"name": "r²SCAN", "program": "dft", "known_error": "On alloys and other crystals with few anions or none in our tests, it missed measured formation enthalpies by 0.05 eV per atom and volumes by 1.5% on average. Its competing phases and elements may have used any of our builds. Put on one zero, their energies agreed within 0.13 meV per atom in nine of ten, but about one magnetic run in fifty ended in another state."}, "notes": ["A learned potential took the relaxation's first steps, and DFT finished it. No distortion of lower symmetry was looked for, except any that an order of spins or orbitals brings, so the crystal may be unstable against one.", "The values with spin–orbit coupling rest on a further run, with no atom moved. All the others leave it out.", "The hull is built from a list of measured and predicted phases of these elements, in the same method. Most of those were relaxed by a learned potential and then loosely by DFT, which in a few left the potential's cell as it was.", "In our tests the cohesive energies of 22 transition metals missed by 0.4 eV per atom on average, and a compound carries its elements' errors in proportion.", "The states at the Fermi level are averaged over about 0.1 eV.", "A label such as Rh1 counts that element's sites, in the structure's order.", "The formation energy is relative to fcc Rh, fcc Pt and α-Ga.", "Our list of phases has no other structure of this formula, so none was compared."], "structure": {"cell": {"a": 3.822, "b": 11.427, "c": 3.854}, "sites": [["Rh", "4i", 0, 0.3294, 0], ["Rh", "4j", 0, 0.1666, 0.5], ["Pt", "2a", 0, 0, 0], ["Ga", "2c", 0.5, 0, 0.5]], "relaxed_in": "r²SCAN", "before_relaxation": {"source": "a calculated one from the Alexandria database", "space_group": "Cmmm", "cell": {"a": 3.866, "b": 11.525, "c": 3.894}, "sites": [["Rh", "4i", 0, 0.3296, 0], ["Rh", "4j", 0, 0.1664, 0.5], ["Pt", "2a", 0, 0, 0], ["Ga", "2c", 0.5, 0, 0.5]]}}, "values": {"formation_energy_eV_per_atom": -0.233, "energy_above_hull_meV_per_atom": 41, "cohesive_energy_eV_per_atom": 5.28, "band_gap_eV": 0.0, "states_at_fermi_level_per_eV_per_atom": 1.05, "unenhanced_sommerfeld_coefficient_mJ_per_K2_per_mol_of_atoms": 2.47, "density_g_per_cm3": 13.35, "volume_Å3_per_atom": 14.03, "magnetic_order": "none", "formation_energy_with_spin_orbit_eV_per_atom": -0.229, "band_gap_with_spin_orbit_eV": 0.0, "states_at_fermi_level_with_spin_orbit_per_eV_per_atom": 1.05, "dimensions_of_bonding": 3, "is_polar": false, "nearest_neighbours_Å": {"Rh–Rh": 2.63, "Rh–Ga": 2.7, "Rh–Pt": 2.71}, "neighbours": {"Rh1": "8 Rh (2 at 2.63, 2 at 2.68 and 4 at 2.71 Å), 2 Pt at 2.73 Å and 2 Ga at 2.74 Å [cuboctahedron]", "Rh2": "8 Rh (2 at 2.68, 2 at 2.70 and 4 at 2.71 Å), 2 Ga at 2.70 Å and 2 Pt at 2.71 Å [cuboctahedron]", "Pt": "8 Rh (4 at 2.71 and 4 at 2.73 Å) and 4 Ga at 2.71 Å [cuboctahedron]", "Ga": "8 Rh (4 at 2.70 and 4 at 2.74 Å) and 4 Pt at 2.71 Å [cuboctahedron]"}, "shortest_distances_of_other_pairs_Å": {"Pt–Pt": 3.82, "Ga–Ga": 3.82}, "lowest_mixture_of_other_formulas": [{"formula": "RhPtGa", "space_group": "Pnma", "share_of_atoms": 0.5, "formation_energy_eV_per_atom": -0.548, "structure_is_by_analogy": true}, {"formula": "Rh", "share_of_atoms": 0.5}], "energy_above_that_mixture_meV_per_atom": 41}, "notes_on_the_results": {"notes": ["No lower state came from starting with parallel or opposed spins."]}, "run_times": {"relaxation_and_ground_state": ["The learned potential PET-MAD, first guess at the structure, which DFT may not use (6 atoms): 14 s on 4 vCPUs (AMD EPYC).", "r²SCAN single point, 17 runs: from 5 s (6 atoms, 378 k-points, light settings) to 41 s (12 atoms, 200 k-points, spin-polarised, light settings) on 4 vCPUs (AMD EPYC), summing to 4.4 min.", "r²SCAN relaxation (6 atoms, 480 k-points, 5 steps): 14 s on 4 vCPUs (AMD EPYC).", "r²SCAN relaxation (6 atoms, 972 k-points, 3 steps): 10 s on 16 vCPUs (AMD EPYC).", "r²SCAN single point with band energies (6 atoms, 540 k-points, bands at 375 k-points): 9 s on 16 vCPUs (AMD EPYC).", "r²SCAN single point with density of states (6 atoms, 288 k-points, 2,304-point k-mesh for the density of states): 15 s on 4 vCPUs (AMD EPYC).", "r²SCAN+SOC single point with density of states (6 atoms, 288 k-points, 2,304-point k-mesh for the density of states): 20 s on 16 vCPUs (AMD EPYC).", "Together these used 31 vCPU-minutes."]}}